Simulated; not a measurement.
{"formula": "V4N3", "space_group": "I4/mmm", "property": "plasma frequency and Fermi velocity", "method": {"name": "r²SCAN", "program": "The DFT code and BoltzTraP2 26.3.1", "known_error": "In our tests on 28 metals, its plasma frequencies missed the measured ones by 13% in the median and were mostly too high, most of all in the magnets Fe and FeSn, at 1.7 and 2.6 times the measured."}, "notes": ["BoltzTraP2 interpolated the bands from 4905 irreducible k-points. The sums over the Fermi surface are at 300 K, without spin–orbit coupling, averaged over magnetic domains. The plasma frequency is Drude's, unscreened. All electrons are taken to have one mean free path λ, which isn't calculated. Correlations that make electrons heavier are left out.", "These are the figures of the magnetic order that is given, and can change much with that order.", "The remaining notes are on the crystal's structure and ground state.", "r²SCAN can give a metal moments that are too large, or that the real one lacks, and can choose the wrong order."], "caution": "The crystal's structure or ground state is in some doubt; see the notes after the results.", "structure": {"cell": {"a": 4.077, "c": 7.975}, "sites": [["V", "4c", 0, 0.5, 0], ["V", "4e", 0, 0, 0.2549], ["N", "2a", 0, 0, 0], ["N", "4d", 0, 0.5, 0.25]], "relaxed_in": "r²SCAN", "starting_structure": "a calculated one from the Materials Project"}, "values": {"plasma_frequency_eV": 3.27, "rms_fermi_velocity_1e5_m_per_s": 2.65, "resistivity_times_mean_free_path_1e-16_ohm_m2": 13.2, "lowest_plasma_frequency_eV": 2.66, "highest_plasma_frequency_eV": 3.54, "resistivity_times_mean_free_path_along_best_axis_1e-16_ohm_m2": 11.7, "resistivity_times_mean_free_path_along_worst_axis_1e-16_ohm_m2": 17.9}, "ground_state": {"method": "r²SCAN", "program": "dft", "energy_above_hull_meV_per_atom": 93, "magnetic_order": "antiferromagnetic"}, "notes_on_the_results": {"notes": ["The plasma frequency is 3.54 eV in the ab plane and 2.66 along c, with a root mean square of 3.27. On their own k-mesh, these sums have 0.55 states per eV and atom at the Fermi level.", "The resistivity times λ is 11.7 × 10⁻¹⁶ Ω m² in the ab plane and 17.9 along c, with a harmonic mean of 13.2.", "The remaining notes are on the crystal's structure and ground state.", "Learned potentials relaxed some other structures of this formula and put them higher, and DFT didn't calculate them, so one may still be lower."]}, "run_times": {"this_property": ["r²SCAN single point with band energies, 15 runs (14 atoms, 864 k-points, spin-polarised): from 33 s (bands at 320 k-points) to 83 s (bands at 817 k-points) on 16 vCPUs, summing to 13 min.", "BoltzTraP2, band interpolation and Boltzmann transport, 4 runs (14 atoms, 16 bands): from 5 s (103 irreducible k-points) to 19 s (1,767 irreducible k-points) on 4 vCPUs (Intel Xeon), summing to 37 s.", "BoltzTraP2, band interpolation and Boltzmann transport (14 atoms, 16 bands, 4,905 irreducible k-points): 81 s on 32 vCPUs (Intel Xeon).", "Together these used 4.1 vCPU-hours."]}}